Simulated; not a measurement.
{"formula": "Ba3AuIn3Ge2", "space_group": "P-62m", "property": "electric field gradients and quadrupole couplings", "method": {"name": "r²SCAN", "program": "dft", "known_error": "These runs use's own PAW data, which differ from the ground state's."}, "notes": ["The gradients are for atoms at rest. Vzz is the tensor's principal value of largest size. A coupling is the size of eQVzz/h, for the isotope's tabulated quadrupole moment Q (Stone, IAEA, INDC(NDS)-0833, 2021).", "Spin–orbit coupling is left out, which can move the gradients at and beside Au and In. In our tests it moved some heavy elements' by next to nothing, and Bi's in Bi₂Se₃ by over half."], "caution": "Some of these results are doubtful; see the notes after them.", "structure": {"cell": {"a": 7.885, "c": 4.893}, "sites": [["Ba", "3f", 0.418, 0, 0], ["Au", "1a", 0, 0, 0], ["In", "3g", 0.761, 0, 0.5], ["Ge", "2d", "1/3", "2/3", 0.5]], "relaxed_in": "r²SCAN", "starting_structure": "a calculated one from the Alexandria database"}, "values": {"sites": {"Ba": {"Vzz_1e21_V_per_m2": 4.5, "asymmetry": 0.09, "isotope": "137Ba", "quadrupole_coupling_size_MHz": 25.7, "highest_NQR_line_MHz": 12.8}, "Au": {"Vzz_1e21_V_per_m2": -5.09, "asymmetry": 0.0, "Vzz_axis": "along c", "isotope": "197Au", "quadrupole_coupling_size_MHz": 67.3, "highest_NQR_line_MHz": 33.6}, "In": {"Vzz_1e21_V_per_m2": -5.46, "asymmetry": 0.25, "isotope": "115In", "quadrupole_coupling_size_MHz": 102, "highest_NQR_line_MHz": 16.9}, "Ge": {"Vzz_1e21_V_per_m2": -19.6, "asymmetry": 0.0, "isotope": "73Ge", "quadrupole_coupling_size_MHz": 93.0, "highest_NQR_line_MHz": 15.5}}}, "ground_state": {"method": "r²SCAN", "program": "dft", "energy_above_hull_meV_per_atom": 95, "magnetic_order": "none"}, "notes_on_the_results": {"notes": ["By Löwdin's projections in the DFT code, Au's d orbitals hold 9.62 electrons, and dxy + dx²−y² − (dxz + dyz)/2 − dz² is +0.05, with z along the axis of Vzz. These counts move charge from anions to cations, so they compare only between sites with like neighbours, and to about 0.03 electron. A positive imbalance makes Vzz more positive, but uneven p orbitals, which aren't counted, often outweigh it.", "The gradient at Au is less sure than the known error says. Those of linear gold(I) were 11 to 38% too small, and those of square-planar gold(III) up to 1.9 mm/s off, most of all where the measured one is near zero.", "At Ba, In and Ge, a coarser mesh of k-points may change the gradient by up to a quarter, or by 0.04 × 10²¹ V/m² where it is small."]}, "run_times": {"this_property": ["r²SCAN single point with electric field gradients (9 atoms, 2,057 k-points): 84 s on 4 vCPUs (Intel Xeon).", "r²SCAN single point with electric field gradients on a coarser k-mesh as a check (9 atoms, 832 k-points): 72 s on 4 vCPUs (Intel Xeon).", "r²SCAN single point (9 atoms, 490 k-points): 45 s on 4 vCPUs (AMD EPYC).", "Together these used 13 vCPU-minutes."]}}